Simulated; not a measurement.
{"formula": "Cs2Cu(SeO4)2", "space_group": "P-1", "property": "refractive index and optical absorption", "method": {"name": "r²SCAN by independent particles, moved to HSE06's gap, without excitons, local fields, phonons or spin–orbit coupling", "program": "dft", "known_error": "We have no test on magnets, and in our tests on 54 other crystals with direct gaps over 1.2 eV, it missed the refractive index measured below the gap by 3% on average."}, "notes": ["The onsets share the error of HSE06's gap. In our tests on nine magnetic oxides of copper, HSE06's gap was always wider than the measured one, by 1.4 eV on average.", "The remaining notes are on the crystal's structure and ground state.", "r²SCAN can choose the wrong magnetic order, or give one to a crystal that really has none."], "caution": "Some of these results are doubtful; see the notes after them.", "values": {"refractive_index_at_long_wavelengths": 1.58, "electronic_permittivity": 2.5, "refractive_index_at_589_nm": 1.6, "refractive_index_at_589_nm_by_polarisation": {"at 32° from c": 1.55, "at 16° from b": 1.62, "at 31° from a": 1.63}, "birefringence_at_long_wavelengths": 0.067, "birefringence_at_589_nm": 0.078, "abbe_number": 46, "onset_of_direct_absorption_at_1_per_μm_eV": 4.19, "onset_above_band_gap_eV": 0.02, "onset_of_direct_absorption_at_10_per_μm_eV": 5.17, "direct_absorption_at_589_nm_per_μm": 0, "efficiency_of_an_ideal_solar_cell_0.5_μm_thick_by_direct_absorption_percent": 0.0}, "structure": {"cell": {"a": 5.004, "b": 7.951, "c": 7.781, "alpha": 73.36, "beta": 78.3, "gamma": 69.03}, "sites": [["Cs", "2i", 0.3532, 0.3278, 0.2933], ["Cu", "1a", 0, 0, 0], ["Se", "2i", 0.413, 0.2237, 0.8089], ["O", "2i", 0.206, 0.1643, 0.9996], ["O", "2i", 0.267, 0.4397, 0.7091], ["O", "2i", 0.2847, 0.7829, 0.1223], ["O", "2i", 0.467, 0.085, 0.6782]], "relaxed_in": "r²SCAN", "starting_structure": "a guess, made by putting other elements into another crystal's structure, and relaxing or resizing it with learned potentials"}, "ground_state": {"method": "r²SCAN", "program": "dft", "energy_above_hull_meV_per_atom": 0, "magnetic_order": "antiferromagnetic"}, "notes_on_the_results": {"notes": ["Every transition is moved up by 2.30 eV, which makes the least direct gap 4.19 eV, as in HSE06. The band gap in HSE06 is 4.17 eV, and without phonons nothing is absorbed between the two.", "The transition across r²SCAN's least direct gap is forbidden or nearly so: its Kane energy 2|p|²/m is under 0.01 eV. No transition at that point up to 3.0 eV higher has a mean Kane energy of 1 eV.", "Some polarisation reaches 1 per μm at 4.19 eV, but from 4.27 to 4.91 eV none does, and only at 7.30 eV do they all. The first polarisation lies at 3° from a and the last at 32° from c, 74° apart. In between, the strongest absorption falls back to 0.00 per μm, at 4.38 eV.", "Up to 11 eV, the mean ε₂, smoothed by 0.1 eV, has 5 peaks, of which the lowest in energy and the most prominent are 1.1 at 5.3 eV, 0.74 at 7.4 eV, 1.5 at 8.4 eV and 2.3 at 10.7 eV.", "The shift exceeds the gap that it corrects, so the strength of the absorption near the edge is uncertain. Where that absorption is strong, the index is uncertain too, even at long wavelengths. In a magnet one shift for all transitions is crude, and those within an ion's own shell, which colour many such crystals, are missing.", "A weaker band lies below the main absorption, and the onset at 1 per μm may be either's.", "The remaining notes are on the crystal's structure and ground state.", "Without a U, the gap in r²SCAN of a compound with moments on an open d shell can be several times too narrow."]}, "run_times": {"this_property": ["HSE06 single point with band energies (26 atoms, 18 k-points, bands at 7 k-points, spin-polarised): 64 s on 32 vCPUs (Intel Xeon).", "r²SCAN single point with independent-particle optics (26 atoms, 84 k-points, 221 bands, k·p interpolation between the k-points, spin-polarised): 5.8 min on 16 vCPUs (Intel Xeon).", "r²SCAN single point with independent-particle optics (26 atoms, 84 k-points, 1 k-point for the optics, 43 empty bands, spin-polarised): 2.4 min on 16 vCPUs (Intel Xeon).", "Together these used 2.7 vCPU-hours."]}}